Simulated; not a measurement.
{"property": "adsorption energy", "adsorbate": "H2S", "adsorbate_name": "hydrogen sulfide", "adsorbate_formula": "H2S", "surface": "bare monoclinic HfO₂(001)", "series": ["Adsorption of the hydrides of Si, P, S and Cl on bare monoclinic HfO₂(001), changing the element", "Adsorption of H2S on bare HfO₂, changing its form and face", "Adsorption of H2S on monoclinic HfO₂(001), changing how the surface is ended"], "definition": "The energy of the slab with one adsorbate, less those of the relaxed clean slab and the free adsorbate, so that a negative one means binding. It has no zero-point, thermal or spin–orbit term.", "method": "Plane-wave PAW DFT, with a dipole correction and Gaussian smearing of 0.01 eV, extrapolated to none. r²SCAN+rVV10 relaxed the slabs at a cutoff of 570 eV with the Γ point. rev-vdW-DF2, RPBE-D3, HSE06-D3 and ωB97M-V are self-consistent single points on those structures, at 510 eV (570 for ωB97M-V). D3 is the dftd3 library's, with zero damping for RPBE and Becke–Johnson damping for HSE06. The free adsorbate is in a box, at Γ. The DFT code's cutoffs are the middle of a smooth edge, and its single points have its search for lower electronic states. The slab's runs have no spin, and that with the adsorbate was tested for a magnetic state.", "slab": "The slab was cut from the bulk crystal, with 4 trilayers, of which the lowest is held. Its back is bare and relaxed. Its cell has 64 O and 32 Hf, and one adsorbate on one side, which is 0.95 per nm².", "search": "The learned potential PET-MAD with D3 proposed poses from 80 starts and 24 further moves, and a second search proposed other sites for a product. DFT took a few steps in 13 trials, and went on to relax 6. The search was for the whole molecule, and didn't look for its reactions, whose products may lie much lower. Starts were put in contact, so a barrier may lie between the gas and a structure here.", "known_errors": "Against 25 measured energies of small molecules on bare MgO, TiO₂ and ZnO, r²SCAN+rVV10 passed our check. It missed them by 0.12 eV on average (20% of their mean), always binding too strongly, and changes between like cases by 0.08 eV (23%). The other methods' errors in the energies were 9% in rev-vdW-DF2, 17% in RPBE-D3, 24% in HSE06-D3 and 19% in ωB97M-V. None of those adsorbates had S, so this case counts as unchecked. In 76 adsorptions of molecules on silicon and, less often, its oxide and nitride, mostly weak ones, the mean differences from our values corrected to CCSD(T) were 8% (0.05 eV) for r²SCAN+rVV10, 10% for rev-vdW-DF2, 12% for ωB97M-V, 15% for RPBE-D3 and 17% for HSE06-D3. In 70 random cases, two searches that were at least as thorough as this one differed by over 0.05 eV in five (by up to 1.2 eV, or about 50%), and in a sixth only one of them found a minimum with the molecule whole. So a lower structure is missed in a few per cent or more. In 25 cases, 1.3 to 2 times the area moved the energy by 0.02 eV on average (1%), and 0.19 at most. In 27 cases on nine crystalline faces, a slab half as thick again moved it by 0.01 eV on average (1%) and 0.08 at most, but on rutile TiO₂(110) the thickness moved it by up to 0.3 eV (12%).", "notes": ["The energies here count from a higher, metastable form."], "adsorption_energy_eV": {"r²SCAN+rVV10": -1.07, "rev-vdW-DF2": -0.92, "RPBE-D3": -0.79, "HSE06-D3": -1.1, "ωB97M-V": -1.0}, "agreement": "The 5 functionals agree on the sign. They span 0.31 eV, or 29% of r²SCAN+rVV10's value.", "lower_product_from_another_start": {"about": "So in r²SCAN+rVV10 the whole adsorbate is at best metastable. The barrier to this wasn't calculated and may be high, and other products may lie lower.", "binding": "It is split into SH (bonded to the surface's Hf) and H (bonded to the surface's O). Within the adsorbate 1 S–H bond opened. Within the slab 1 Hf–O bond opened and 1 Hf–O bond formed.", "energy_from_the_same_zero_eV": {"r²SCAN+rVV10": -2.41, "rev-vdW-DF2": -2.03, "RPBE-D3": -1.86, "HSE06-D3": -2.57, "ωB97M-V": -2.42}}, "log10_of_the_desorption_rate_per_s": {"about": "Only an estimate, which takes the binding energy for the barrier. Its prefactor of 1e15 per second is assumed, and could be off by two or three powers of ten. Each 0.1 eV of error in the energy is about another, and r²SCAN+rVV10 mostly binds too strongly, so the true rate is probably higher, and may lie outside the range. A reaction may come first.", "150 °C": {"r²SCAN+rVV10": 2, "range_over_the_functionals": [2, 6]}, "300 °C": {"r²SCAN+rVV10": 6, "range_over_the_functionals": [5, 8]}}, "in_r²SCAN+rVV10": {"geometry": {"about": "A bond here is a distance within 0.4 Å of the sum of two covalent radii, or 0.3 Å with H.", "binding": "Its S is bonded to 1 Hf of the surface. It donates 1 hydrogen bond.", "bonds_to_the_surface": {"adsorbate S (which had bonds to 2 H) to surface Hf (which had bonds to 5 O)": {"ang": [2.75], "bond_index_ICOBI": [0.41]}}, "hydrogen_bonds_ang": [{"adsorbate S–H···O": 1.89}], "height_of_its_lowest_S_over_the_outermost_O_ang": 1.69, "its_most_changed_bonds_free_and_adsorbed_ang": {"S–H": [[1.341, 1.375], [1.341, 1.351]]}, "angles_free_and_adsorbed_deg": {"at its bonded S": [[91.9], [93.7]]}, "largest_move_in_the_slab_but_for_H_ang": {"O": 0.13}, "shortest_distance_to_its_periodic_images_ang": 8.84}, "parts_of_the_energy_eV": {"straining_the_slab": 0.16, "straining_the_adsorbate": 0.02, "joining_the_two_in_those_shapes": -1.25}, "rVV10's_term_within_the_whole_eV": -0.2, "bader_charges_e": {"net_on_the_adsorbate's_atoms": 0.05, "at_its_closest_bonds_before_and_after": {"adsorbate S (which had bonds to 2 H)": [0.06, -0.17], "surface Hf (which had bonds to 5 O)": [2.65, 2.65]}}, "dipole_of_the_free_adsorbate_debye": 1.01, "shift_of_the_vacuum_level_on_adsorption_eV": -0.33, "vibrations": {"about": "Harmonic and unscaled. The slab is fixed but for atoms bonded to the adsorbate (unless 6.5 or more times as heavy as their partner), so some modes are partly the slab's. The zero-point change is with all of it fixed. The adsorbed list has only modes with over 12% of their kinetic energy on the adsorbate. Modes against the surface are rough, and those under 100 cm⁻¹ aren't listed.", "free_per_cm": [2717, 2702, 1202], "adsorbed_per_cm": [2606, 2301, 1224, 631, 489, 369, 219, 206, 176, 145, 103], "change_of_zero_point_energy_on_adsorption_eV": 0.08}, "other_relaxed_structures": [{"binding": "Its S is bonded to 2 Hf of the surface.", "closest_bonds": ["adsorbate S (which had bonds to 2 H) to surface Hf (which had bonds to 5 O), 2.89 Å", "adsorbate S (which had bonds to 2 H) to surface Hf (which had bonds to 6 O), 3.13 Å"], "energy_from_the_same_zero_eV": -0.92}], "structure": {"about": "In Å, from the slab's nearest atom, with z along the outward normal.", "cell_ang": [[10.179, 0.0, 0.0], [0.0, 10.368, 0.0], [0.0, 0.0, 27.0]], "adsorbate": ["S 0.47 2.74 1.53", "H 0.42 1.41 1.19", "H -0.87 2.90 1.46"], "nearest_atoms_of_the_slab": ["O 0.00 0.00 0.00", "O -2.36 2.66 -0.29", "Hf 1.21 3.91 -0.84", "Hf -1.15 1.32 -1.14", "O 0.00 5.30 -0.03", "O 2.86 2.67 -0.35", "O 0.43 2.40 -2.01", "Hf 1.24 -1.27 -0.93", "O 2.48 0.02 -1.69", "Hf -3.89 3.94 -0.93"]}}, "orbital_levels_from_the_vacuum_eV": {"about": "A thin slab's edges differ from a thick crystal's, and may be those of either face. An empty level within 1.2 eV of the vacuum is left out.", "r²SCAN+rVV10": {"clean_slab_over_the_whole_zone": {"highest_filled": -7.39, "lowest_empty": -3.16}, "free_adsorbate": {"highest_filled": -6.54}, "with_the_adsorbate_on_the_mesh": {"highest_filled": -7.08, "lowest_empty": -2.82, "shares_of_those_on_the_adsorbate": [0.0, 0.0]}}, "HSE06": {"clean_slab_over_the_whole_zone": {"highest_filled": -8.09, "lowest_empty": -2.76}, "free_adsorbate": {"highest_filled": -7.17}, "with_the_adsorbate_on_the_mesh": {"highest_filled": -7.77, "lowest_empty": -2.42, "shares_of_those_on_the_adsorbate": [0.0, 0.0]}}}, "runs_below": "They are those on the slab with its adsorbate, and any that ran out of memory. The references' had like inputs, and are left out with their warnings. The first steps were stopped after six on purpose, which the DFT code can call a failure.", "run_times": ["search for poses with the learned potential PET-MAD-S 1.6.0 and D3 (99 atoms): 584 s on 16 vCPUs (Intel Xeon).", "r²SCAN+rVV10 first steps from several poses in the DFT code, 4 runs (99 atoms): 160 to 291 s each on 8 vCPUs (AMD EPYC).", "r²SCAN+rVV10 relaxation, 4 runs (99 atoms): 50 to 114 s each on 8 vCPUs (AMD EPYC).", "relaxations with a learned potential, and not DFT (99 atoms): 22 s on one shared H100.", "r²SCAN+rVV10 forces at displaced structures, for vibrations, in the DFT code (99 atoms): 538 s on 8 vCPUs (AMD EPYC).", "r²SCAN+rVV10 single point, 3 runs (99 atoms): 146 to 256 s each on 8 vCPUs (AMD EPYC).", "rev-vdW-DF2 and RPBE single points, 2 runs (99 atoms): 34 to 95 s each on 8 vCPUs (AMD EPYC).", "HSE06 single point, 2 runs (99 atoms): 14 s each on one H200.", "ωB97M-V single point, 2 runs (99 atoms): 27 to 28 s each on one H200."]}